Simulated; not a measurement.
{"formula": "V5Cr4", "space_group": "I4/mmm", "property": "plasma frequency and Fermi velocity", "method": {"name": "r²SCAN", "program": "The DFT code and BoltzTraP2 26.3.1", "known_error": "In our tests on 28 metals, its plasma frequencies missed the measured ones by 13% in the median and were mostly too high, most of all in the magnets Fe and FeSn, at 1.7 and 2.6 times the measured."}, "notes": ["BoltzTraP2 interpolated the bands from 11132 irreducible k-points. The sums over the Fermi surface are at 300 K, without spin–orbit coupling. The plasma frequency is Drude's, unscreened. All electrons are taken to have one mean free path λ, which isn't calculated. Correlations that make electrons heavier are left out.", "These are the figures of the magnetic order that is given, and can change much with that order.", "The remaining notes are on the crystal's structure and ground state.", "r²SCAN puts the magnetic metals Cr, Fe and Co too low in energy beside many of their compounds, so one that has been made can seem unstable, most of all where that element is among its competing phases.", "r²SCAN can give a metal moments that are too large, or that the real one lacks, and can choose the wrong order."], "structure": {"cell": {"a": 8.798, "c": 2.925}, "sites": [["V", "2a", 0, 0, 0], ["V", "8i", 0.3263, 0, 0], ["Cr", "8h", 0.3321, 0.3321, 0]], "relaxed_in": "r²SCAN", "starting_structure": "a calculated one from the Alexandria database"}, "values": {"plasma_frequency_eV": 4.86, "rms_fermi_velocity_1e5_m_per_s": 3.55, "resistivity_times_mean_free_path_1e-16_ohm_m2": 8.09, "lowest_plasma_frequency_eV": 4.16, "highest_plasma_frequency_eV": 6.01, "resistivity_times_mean_free_path_along_best_axis_1e-16_ohm_m2": 5.17, "resistivity_times_mean_free_path_along_worst_axis_1e-16_ohm_m2": 11.3}, "ground_state": {"method": "r²SCAN", "program": "dft", "energy_above_hull_meV_per_atom": 37, "magnetic_order": "antiferromagnetic"}, "notes_on_the_results": {"notes": ["The plasma frequency is 4.16 eV in the ab plane and 6.01 along c, with a root mean square of 4.86. On their own k-mesh, these sums have 0.90 states per eV and atom at the Fermi level.", "The resistivity times λ is 11.3 × 10⁻¹⁶ Ω m² in the ab plane and 5.17 along c, with a harmonic mean of 8.09."]}, "run_times": {"this_property": ["r²SCAN single point with band energies, 54 runs (18 atoms, 384 k-points, spin-polarised): from 40 s (bands at 112 k-points) to 3.0 min (bands at 397 k-points) on 16 vCPUs, summing to 86 min.", "BoltzTraP2, band interpolation and Boltzmann transport, 5 runs (18 atoms, 36 bands): from 6 s (50 irreducible k-points) to 29 s (1,548 irreducible k-points) on 4 vCPUs (Intel Xeon), summing to 61 s.", "BoltzTraP2, band interpolation and Boltzmann transport, 2 runs (18 atoms, 36 bands): 1.8 min (4,092 irreducible k-points) and 12 min (11,132 irreducible k-points) on 32 vCPUs.", "Together these used 30 vCPU-hours."]}}